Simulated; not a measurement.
{"formula": "Sc2MgPt9", "space_group": "P4/mmm", "property": "Bader charges", "method": {"name": "r²SCAN, with Bader's analysis of the density", "program": "our DFT code", "known_error": "In our tests on over 100 crystals, our DFT code's and VASP's mean charges of an element differed by 0.01 e in the median, and by about 0.3 e at most, in perchlorates, where our DFT code's match a calculation with all the electrons."}, "notes": ["A Bader charge is not an oxidation state: in a salt it's usually smaller, and in an alloy it also counts how the atoms share the space.", "Our own script averages the atoms' charges, and gives any maximum of the density on a bond between two like atoms of a non-metal or metalloid to those atoms.", "Electrons between the atoms, as in an electride, count as an atom's unless the density has a maximum there.", "The values leave out spin–orbit coupling."], "values": {"mean_charges_e": {"Sc": 1.72, "Mg": 1.66, "Pt": -0.57}, "mean_basin_volumes_Å3": {"Sc": 9.0, "Mg": 5.0, "Pt": 18.2}}, "structure": {"cell": {"a": 3.963, "c": 11.875}, "sites": [["Sc", "2g", 0, 0, 0.3304], ["Mg", "1a", 0, 0, 0], ["Pt", "1c", 0.5, 0.5, 0], ["Pt", "2e", 0, 0.5, 0.5], ["Pt", "2h", 0.5, 0.5, 0.3323], ["Pt", "4i", 0, 0.5, 0.1644]], "relaxed_in": "r²SCAN", "starting_structure": "a calculated one from the Alexandria database"}, "ground_state": {"method": "r²SCAN", "program": "our DFT code", "energy_above_hull_meV_per_atom": 2, "magnetic_order": "none"}, "run_times": {"this_property": ["Our DFT code, r²SCAN single point with Bader charges (12 atoms, 486 k-points): 30 s on 4 vCPUs (AMD EPYC)."]}}